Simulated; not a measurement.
{"formula": "SnGeS3", "space_group": "P2_1/c", "property": "point defect", "of": {"defect": "Sb on Ge's site"}, "method": {"name": "r²SCAN+rVV10 supercell at one k-point, searched from several starting structures in PBEsol, corrected for its size, and set against HSE06's band edges", "program": "VASP 6.6.1, with our DFT code for the band edges and the permittivity, and pydefect 0.10.1 for the correction"}, "notes": ["Charges from +1 to −1 were calculated, in a supercell of 60 atoms whose images lie 10.1 Å apart. There, at one mean-value k-point, away from Γ, VASP relaxed eleven defect structures with PBEsol, and then, with r²SCAN+rVV10, the best at each charge that the defect held. A relaxation stops, often at its first step in the second functional, once it is predicted to gain under 4 meV more in the first or 8 meV in the second, and that gain is counted. One that runs out of steps may have up to 50 meV left. The size correction (after Kumagai and Oba) uses a static permittivity of 9 to 57 by axis.", "Only the nearest neighbours are listed, so longer bonds may be left out.", "The remaining notes are on the crystal's structure and ground state.", "The gap in r²SCAN+rVV10 is typically 20 to 30% too narrow, by our tests."], "caution": "Some of these results are doubtful; see the notes after them.", "structure": {"cell": {"a": 7.312, "b": 10.14, "c": 6.849, "beta": 105.2}, "sites": [["Sn", "4e", 0.1234, 0.0802, 0.2743], ["Ge", "4e", 0.3177, 0.7093, 0.4966], ["S", "4e", 0.0529, 0.6769, 0.9196], ["S", "4e", 0.2225, 0.5054, 0.415], ["S", "4e", 0.4907, 0.2159, 0.6873]], "relaxed_in": "r²SCAN+rVV10", "starting_structure": "a measured one from the Crystallography Open Database"}, "values": {"host_band_gap_eV": 2.17, "stable_charges": null, "transition_levels": [{"charges": "+1/0", "above_valence_band_eV": null, "below_conduction_band_eV": null}, {"charges": "0/-1", "above_valence_band_eV": null, "below_conduction_band_eV": null}], "formation_energy_with_fermi_level_at_valence_band_top_eV": {"+1": 0.67, "0": null, "-1": 2.05}, "formation_energy_with_fermi_level_in_mid_gap_eV": null, "growth_for_these_energies": {"favours_the_defect": "most", "chemical_potentials_from_elements_at_0_K_eV": {"Sb": -0.02, "Ge": -0.19}, "in_equilibrium_with": ["solid Sb₂S₃ from the Materials Project", "solid Sn₂S₃ from the Materials Project"]}}, "ground_state": {"method": "r²SCAN+rVV10", "program": "our DFT code", "energy_above_hull_meV_per_atom": 0, "magnetic_order": "none"}, "notes_on_the_results": {"notes": ["Aligned by the mean electrostatic potential, HSE06's valence-band top lies 0.22 eV below r²SCAN+rVV10's, and its conduction-band bottom 0.28 eV above r²SCAN+rVV10's, whose gap is 1.67 eV with the supercell's settings. These values leave out spin–orbit coupling, which hardly changes the ground state's gap. Unless it is said below, a deep level stays put while those edges move, so its depth changes by that edge's shift.", "The level (0/−1) isn't settled: at a charge of 0, the search for a trapped hole found only one that has at most a quarter of its orbital on any one atom, and whose depth this method can't give. Such a carrier can still be a small polaron that one atom shares with its neighbours. By r²SCAN or r²SCAN+rVV10, with the self-interaction taken out, most that we examined had over two thirds of their orbital on seven atoms. Whatever that state's energy, the charges +1 and −1 cross 0.69 eV above the valence-band top and 1.48 eV below the conduction-band bottom, so the acceptor level is at least that deep. The charge of +1 may not be stable at all, since the state at a charge of 0 may lie lower.", "At a charge of +1, it has 4 S at 2.33 to 2.40 Å, where Ge had 4 S at 2.20 to 2.25 Å. At a charge of −1, it has 4 S at 2.47 to 2.90 Å, where Ge had 4 S at 2.20 to 2.25 Å, and lies 0.4 Å off the site, and one S atom has moved 0.8 Å away from the defect's site.", "These further numbers aren't settled. A state at a charge of 0 isn't counted, since a carrier might trap itself more deeply. If it is counted, then by r²SCAN+rVV10's own states, at +1, 0 and −1, the metastable (0/−1) lies 0.68 eV above the valence-band top. At a charge of 0 the search for a trapped hole found one that is bound by 0.71 eV, but only 23% of it lies on its leading atom. The distortion that traps the hole costs 0.38 eV, so that its light would peak at 1.08 eV.", "There is only a bound on the energy at a charge of 0, so the levels on either side aren't settled, and nor is the energy in mid-gap.", "These numbers aren't settled, and are only for information. The charges that came out stable are +1 and −1. With the Fermi level at the valence-band top, the formation energy came out at 2.03 eV or less at a charge of 0. A bound isn't a run's energy, but that of the next charge with a weakly bound carrier added. Counted from the valence-band top, the runs put the level (+1/−1) at 0.69 eV. In mid-gap the formation energy came out at 0.97 eV.", "With the Fermi level less than 0.11 eV below the conduction-band bottom its energy is below zero, so it would form until it had pushed the Fermi level back.", "The remaining notes are on the crystal's structure and ground state.", "Learned potentials relaxed some other structures of this formula and put them higher, and DFT didn't calculate them, so one may still be lower."], "on_the_method": {"known_error": "Twenty donors' levels were 0.15 eV from measured ones on average, but the seven deeper than 0.1 eV were 0.4 off and the worst 1.4; formation energies were 0.5 eV off for Schottky and Frenkel pairs, nearly all in halides, and a like calculation of neutral oxygen vacancies was 0.8 eV off."}}, "run_times": {"this_property": ["Our DFT code, r²SCAN single point (20 atoms, 20 k-points): 8 s on 4 vCPUs (AMD EPYC).", "Our DFT code, r²SCAN single point (20 atoms, 90 k-points): 15 s on 16 vCPUs (AMD EPYC).", "Our DFT code, r²SCAN single point with band energies, 2 runs (20 atoms, 20 k-points): 9 s (bands at 30 k-points) and 16 s (bands at 78 k-points) on 16 vCPUs (AMD EPYC).", "Our DFT code, r²SCAN single point with band energies (20 atoms, 20 k-points, bands at 10 k-points): 10 s on 4 vCPUs (AMD EPYC).", "Our DFT code, HSE06 single point with band energies (20 atoms, 24 k-points, bands at 2 k-points): 2.1 min on 32 vCPUs (AMD EPYC).", "Our DFT code, r²SCAN single point with band energies (20 atoms, 40 k-points, bands at 4 k-points): 20 s on 4 vCPUs (AMD EPYC).", "Our DFT code, r²SCAN DFPT Γ-point phonons, permittivity and Born charges with their ground state (20 atoms, 32 k-points, further k-points of its own for the field's response): 88 s on 16 vCPUs (AMD EPYC).", "Our DFT code, r²SCAN DFPT Γ-point phonons with their ground state (20 atoms, 120 k-points): 2.5 min on 16 vCPUs (AMD EPYC).", "pydefect, finite-size charge corrections, 17 runs: 2 to 6 s each on 4 vCPUs (AMD EPYC), summing to 61 s.", "Its runs, timed or not, include those on the perfect crystal, and any on an element, but not those behind its hull of competing phases."]}}